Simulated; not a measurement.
{"formula": "BaAlSn", "space_group": "Pnma", "property": "relaxed structure and formation energy", "method": {"name": "r²SCAN", "program": "dft", "known_error": "On alloys and other crystals with few anions or none in our tests, it missed measured formation enthalpies by 0.05 eV per atom and volumes by 1.5% on average. Its competing phases and elements may have used any of our builds. Put on one zero, their energies agreed within 0.13 meV per atom in nine of ten, but about one magnetic run in fifty ended in another state."}, "notes": ["A learned potential took the relaxation's first steps, and DFT finished it. No distortion of lower symmetry was looked for, except any that an order of spins or orbitals brings, so the crystal may be unstable against one.", "The values with spin–orbit coupling rest on a further run, with no atom moved. All the others leave it out.", "The hull is built from a list of measured and predicted phases of these elements, in the same method. Most of those were relaxed by a learned potential and then loosely by DFT, which in a few left the potential's cell as it was.", "The states at the Fermi level are averaged over about 0.1 eV.", "The formation energy is relative to bcc Ba, fcc Al and grey Sn.", "r²SCAN puts grey tin, the reference for Sn, about 0.1 eV per atom too far below white tin, the metal (against the real difference in Mehl et al., arXiv:2010.07168). So a metal's formation energy can be about 0.1 eV too high for each Sn atom, as our fit to measured intermetallics also finds, with a wide scatter. That changes its energy above the hull only where elemental Sn is a competing phase."], "values": {"formation_energy_eV_per_atom": -0.512, "energy_above_hull_meV_per_atom": 64, "cohesive_energy_eV_per_atom": 3.48, "band_gap_eV": 0.0, "states_at_fermi_level_per_eV_per_atom": 0.25, "unenhanced_sommerfeld_coefficient_mJ_per_K2_per_mol_of_atoms": 0.59, "density_g_per_cm3": 4.89, "volume_Å3_per_atom": 32.04, "magnetic_order": "none", "formation_energy_with_spin_orbit_eV_per_atom": -0.514, "band_gap_with_spin_orbit_eV": 0.0, "states_at_fermi_level_with_spin_orbit_per_eV_per_atom": 0.25, "dimensions_of_bonding": 3, "is_polar": false, "nearest_neighbours_Å": {"Al–Sn": 2.77, "Ba–Sn": 3.55}, "neighbours": {"Ba": "5 Sn (2 at 3.55, 1 at 3.57 and 2 at 3.69 Å), 6 Al at 3.60 to 4.09 Å and 2 Ba at 4.20 Å [1 more Sn at 4.35 Å]", "Al": "3 Sn (2 at 2.77 and 1 at 2.82 Å), 2 Al at 3.37 Å and 6 Ba at 3.60 to 4.09 Å [1 more Sn at 4.00 Å]", "Sn": "3 Al (2 at 2.77 and 1 at 2.82 Å) and 5 Ba (2 at 3.55, 1 at 3.57 and 2 at 3.69 Å) [1 more Ba at 4.35 Å]"}, "lowest_mixture_of_other_formulas": [{"formula": "Ba3Al2Sn4", "space_group": "C2/m", "share_of_atoms": 0.5, "formation_energy_eV_per_atom": -0.622, "structure_is_from": "OQMD"}, {"formula": "BaAl4", "space_group": "I4/mmm", "share_of_atoms": 0.278, "formation_energy_eV_per_atom": -0.28, "structure_is_from": "the Materials Project"}, {"formula": "BaSn", "space_group": "Cmcm", "share_of_atoms": 0.222, "formation_energy_eV_per_atom": -0.846, "structure_is_from": "the Materials Project"}], "energy_above_that_mixture_meV_per_atom": 64}, "structure": {"cell": {"a": 8.094, "b": 4.558, "c": 10.423}, "sites": [["Ba", "4c", 0.0132, 0.25, 0.1964], ["Al", "4c", 0.1316, 0.25, 0.561], ["Sn", "4c", 0.2836, 0.25, 0.9259]], "relaxed_in": "r²SCAN", "before_relaxation": {"source": "a calculated one from the Alexandria database", "space_group": "Pnma", "cell": {"a": 8.113, "b": 4.649, "c": 10.18}, "sites": [["Ba", "4c", 0.01, 0.25, 0.1939], ["Al", "4c", 0.1386, 0.25, 0.5659], ["Sn", "4c", 0.2872, 0.25, 0.9227]]}}, "notes_on_the_results": {"notes": ["Another structure of this formula, one from Alexandria in space group P6_3/mmc, lies 55 meV per atom below the crystal. That structure has a formation energy of −0.567 eV per atom and 32.6 Å³ per atom, and is listed with 12 atoms in its primitive cell. On its own mesh of k-points, that structure's gap is zero in r²SCAN.", "No moments survive from a start with parallel spins.", "Its electrons could fill whole bands, but these overlap the next by at least 0.92 eV."]}, "run_times": {"relaxation_and_ground_state": ["The learned potential PET-MAD, first guess at the structure, which DFT may not use (12 atoms): 17 s on 4 vCPUs (AMD EPYC).", "r²SCAN single point, 3 runs (12 atoms): from 17 s (96 k-points, light settings) to 27 s (96 k-points, spin-polarised, light settings) on 4 vCPUs (Intel Xeon), summing to 69 s.", "r²SCAN single point (12 atoms, 240 k-points): 16 s on 16 vCPUs (Intel Xeon).", "r²SCAN relaxation (12 atoms, 108 k-points, 6 steps): 16 s on 16 vCPUs (Intel Xeon).", "r²SCAN single point with band energies, 2 runs (12 atoms, 120 k-points): 17 s (bands at 126 k-points) and 22 s (bands at 372 k-points) on 16 vCPUs (Intel Xeon).", "r²SCAN single point with band energies, 2 runs (12 atoms, 120 k-points, bands at 22 k-points): 31 to 32 s each on 4 vCPUs (Intel Xeon).", "r²SCAN single point with density of states (12 atoms, 72 k-points, 576-point k-mesh for the density of states): 11 s on 16 vCPUs (AMD EPYC).", "r²SCAN+SOC single point with density of states (12 atoms, 72 k-points, 576-point k-mesh for the density of states): 64 s on 16 vCPUs (Intel Xeon).", "Together these used 49 vCPU-minutes."]}}